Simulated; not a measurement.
{"formula": "C5H9Cl5MoNO2", "space_group": "P2_1", "property": "surface energy and band edges", "of": {"face": "(0 1 0)", "terminations": ["H (out of OH2), with H (out of CH) at 0.26 Å, Cl at 0.42 Å, H (out of HCl) at 0.50 Å, C (out of CO) at 1.00 Å and C at 1.11 Å beneath it as cut", "O (out of CO), with Cl (out of HCl) at 0.45 Å, C (out of CH) at 0.69 Å, OH (out of OH2) at 0.93 Å, CNHCl at 1.89 Å, H at 2.00 Å, MoCl at 2.33 Å, 2 H at 2.56 Å, C at 2.95 Å, HCl at 3.08 Å, C at 3.17 Å, CO at 3.28 Å and HCl at 3.75 Å beneath it as cut"]}, "method": {"name": "r²SCAN+rVV10 on a slab", "program": "dft"}, "notes": ["The cut isn't flat, but goes round some atoms.", "The slab's two sides differ, so its energy and stress are their means, and any pair of numbers is in the order of the terminations.", "The slab is bare and stoichiometric. A learned potential (PET-OMat) chose its cut.", "The remaining notes are on the crystal's structure and ground state.", "Without a U, the gap in r²SCAN+rVV10 of a compound with moments on an open d shell can be several times too narrow.", "r²SCAN+rVV10 can choose the wrong magnetic order, or give one to a crystal that really has none."], "caution": "Some of these results are doubtful; see the notes after them.", "values": {"mean_surface_energy_J_per_m2": null, "ionisation_energy_eV": null, "electron_affinity_eV": null}, "structure": {"cell": {"a": 7.994, "b": 6.532, "c": 11.443, "beta": 96.25}, "sites": [["N", "2a", 0.1427, 0.0051, 0.2106], ["H", "2a", 0.0391, 0.8751, 0.6475], ["H", "2a", 0.049, 0.298, 0.1606], ["H", "2a", 0.0664, 0.6129, 0.6161], ["H", "2a", 0.0853, 0.8644, 0.1987], ["H", "2a", 0.1085, 0.6071, 0.8304], ["H", "2a", 0.2146, 0.0245, 0.142], ["H", "2a", 0.2176, 0.1918, 0.4831], ["H", "2a", 0.2667, 0.3353, 0.3604], ["H", "2a", 0.3849, 0.0113, 0.3103], ["Mo", "2a", 0.3825, 0.0802, 0.8563], ["C", "2a", 0.009, 0.1696, 0.2114], ["C", "2a", 0.01, 0.222, 0.3407], ["C", "2a", 0.1955, 0.2045, 0.3878], ["C", "2a", 0.2162, 0.8246, 0.3968], ["C", "2a", 0.2529, 0.011, 0.3262], ["O", "2a", 0.0949, 0.7187, 0.3805], ["O", "2a", 0.3223, 0.8577, 0.7979], ["Cl", "2a", 0.1294, 0.1899, 0.9296], ["Cl", "2a", 0.3239, 0.3108, 0.7009], ["Cl", "2a", 0.3311, 0.5714, 0.1784], ["Cl", "2a", 0.3705, 0.7875, 0.5178], ["Cl", "2a", 0.478, 1.0057, 0.0559]], "relaxed_in": "r²SCAN+rVV10", "starting_structure": "a measured one from the Crystallography Open Database", "slab": {"atoms": 138, "thickness_A": 19.6, "surface_cell": {"a": 7.99, "b": 11.44, "gamma": 96.2}}}, "ground_state": {"method": "r²SCAN+rVV10", "program": "dft", "energy_above_hull_meV_per_atom": 144, "magnetic_order": "ferromagnetic", "kind_of_order_is_decided_in_this_method": false}, "notes_on_the_results": {"notes": ["As cut, the slab has an electric field inside, from a polar cut or from charge that passes between its sides, and it wasn't relaxed. Another termination of this face needn't have one. Such a field tilts a slab's levels, and makes its energy depend on its thickness. So its figures are unreliable, and none is given as a value.", "The cut breaks only long contacts and hydrogen bonds, 1.1 Mo–Cl (3.12 Å) and 1.1 H···Cl (2.42 Å) per nm², for the two new faces together.", "The remaining notes are on the crystal's structure and ground state.", "The magnetic order is undecided, since the lowest states are too close to rank with confidence."], "on_the_method": {"known_error": "None applies, since it gives no value."}}, "run_times": {"this_property": ["The learned potential PET-OMat, first guess at the structure, which DFT may not use (46 atoms): 18 s on 4 vCPUs (Intel Xeon).", "The learned potential PET-OMat, screening and relaxations of candidate slabs, 6 runs: from 8 s (at most 96 atoms) to 9.9 min (at most 200 atoms, 6 faces) on 16 vCPUs, summing to 34 min.", "r²SCAN+rVV10 relaxation in a fixed cell, 4 runs (spin-polarised, cell with vacuum): from 30 s (46 atoms, 9 k-points, 10 steps) to 2.2 min (92 atoms, 9 k-points, 7 steps) on 16 vCPUs, summing to 6.2 min.", "r²SCAN+rVV10 single point, 13 runs (spin-polarised): from 12 s (46 atoms, 4 k-points, cell with vacuum) to 3.4 min (138 atoms, 8 k-points, cell with vacuum) on 16 vCPUs, summing to 14 min.", "r²SCAN+rVV10 single point with band energies, 3 runs (spin-polarised): from 9 s (46 atoms, 18 k-points, bands at 1 k-point) to 4.9 min (138 atoms, 8 k-points, bands at 14 k-points, cell with vacuum) on 16 vCPUs, summing to 6.0 min.", "HSE06 single point with band energies (46 atoms, 18 k-points, bands at 3 k-points, spin-polarised): 1.8 min on 32 vCPUs (Intel Xeon).", "HSE06 single point, 2 runs (4 k-points, spin-polarised, cell with vacuum): 91 s (92 atoms) and 93 s (46 atoms) on 16 vCPUs.", "Together these used 18 vCPU-hours.", "These runs were for 5 cuts of its faces together."]}}